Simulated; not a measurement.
{"formula": "ScHf2Ir3", "space_group": "P4/mmm", "property": "Bader charges", "method": {"name": "r²SCAN, with Bader's analysis of the density", "program": "our DFT code", "known_error": "In our tests on over 100 crystals, our DFT code's and VASP's mean charges of an element differed by 0.01 e in the median, and by about 0.3 e at most, in perchlorates, where our DFT code's match a calculation with all the electrons."}, "notes": ["A Bader charge is not an oxidation state: in a salt it's usually smaller, and in an alloy it also counts how the atoms share the space.", "Our own script averages the atoms' charges, and gives any maximum of the density on a bond between two like atoms of a non-metal or metalloid to those atoms.", "Electrons between the atoms, as in an electride, count as an atom's unless the density has a maximum there.", "The values leave out spin–orbit coupling."], "structure": {"cell": {"a": 3.109, "c": 10.623}, "sites": [["Sc", "1a", 0, 0, 0], ["Hf", "2g", 0, 0, 0.3296], ["Ir", "1d", 0.5, 0.5, 0.5], ["Ir", "2h", 0.5, 0.5, 0.1676]], "relaxed_in": "r²SCAN", "starting_structure": "a calculated one from the Alexandria database"}, "values": {"mean_charges_e": {"Sc": 1.63, "Hf": 1.76, "Ir": -1.72}, "mean_basin_volumes_Å3": {"Sc": 9.8, "Hf": 12.2, "Ir": 22.9}}, "ground_state": {"method": "r²SCAN", "program": "our DFT code", "energy_above_hull_meV_per_atom": 54, "magnetic_order": "none"}, "run_times": {"this_property": ["Our DFT code, r²SCAN single point with Bader charges (6 atoms, 864 k-points): 28 s on 4 vCPUs (Intel Xeon)."]}}